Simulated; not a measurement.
{"formula": "NdNi4Si", "space_group": "Cmmm", "property": "surface energy and work function", "of": {"face": "(0 0 1)", "terminations": ["Ni2Si, with NdNi2 at 1.96 Å beneath it as cut", "NdNi2, with Ni2Si at 1.96 Å beneath it as cut"]}, "method": {"name": "r²SCAN on a slab", "program": "our DFT code", "known_error": "In our r²SCAN tests, work functions were 0.2 eV too low on average and up to 0.7 (37 faces of 16 crystals), and five elements' mean surface energies within 21% of measurement; compounds' are untested."}, "notes": ["The slab has no spin, so any moment that Ni would take up at the face is left out.", "The surface stress is rough: in our test on one face of a metal, it went from 0.8 to 1.9 N/m with the mesh and the thickness.", "The cut breaks 19.0 Nd–Ni (3.12 Å), 19.0 Ni–Ni (2.47 Å), 9.5 Nd–Si (3.23 Å) and 9.5 Ni–Si (2.35 Å) bonds per nm², for the two new faces together.", "The slab's two sides differ, so its energy and stress are their means, and any pair of numbers is in the order of the terminations.", "The slab is bare and stoichiometric. A learned potential (PET-OMat) chose its cut and starting positions, from which r²SCAN relaxed it, with its middle held. A reconstruction may have been missed, and no other thickness was tried.", "The remaining notes are on the crystal's structure and ground state.", "Nd is calculated as trivalent, with its 4f electrons held in the core, so their moment and levels are left out. Its PAW file is pslibrary's, regenerated with an added f projector that was set by agreement with VASP."], "values": {"mean_surface_energy_J_per_m2": 2.03, "work_function_eV": [4.96, 3.68], "mean_tensile_surface_stress_averaged_over_directions_N_per_m": 2.2, "outer_atoms_move_out_from_slab_middle_A": [{"Ni": -0.07, "Si": -0.02}, {"Nd": 0.12, "Ni": -0.07}]}, "structure": {"cell": {"a": 5.136, "b": 8.215, "c": 3.93}, "sites": [["Nd", "2a", 0, 0, 0], ["Ni", "4f", 0.25, 0.25, 0.5], ["Ni", "4i", 0, 0.3423, 0], ["Si", "2c", 0.5, 0, 0.5]], "relaxed_in": "r²SCAN", "starting_structure": "a calculated one from the Materials Project", "slab": {"atoms": 24, "thickness_A": 15.7, "surface_cell": {"a": 4.84, "b": 4.84, "gamma": 116.0}}}, "ground_state": {"method": "r²SCAN", "program": "our DFT code", "energy_above_hull_meV_per_atom": 0, "magnetic_order_without_4f_moments": "none"}, "run_times": {"this_property": ["The learned potential PET-OMat, first guess at the structure, which DFT may not use (6 atoms): 9 s on 4 vCPUs (Intel Xeon).", "The learned potential PET-OMat, screening and relaxations of candidate slabs, 3 runs (at most 112 atoms): from 44 s (1 face) to 2.4 min (12 faces) on 16 vCPUs (AMD EPYC), summing to 4.1 min.", "Our DFT code, r²SCAN relaxation in a fixed cell, 3 runs (24 atoms, cell with vacuum, 4 steps): from 33 s (64 k-points) to 64 s (80 k-points) on 16 vCPUs, summing to 2.3 min.", "Our DFT code, r²SCAN single point, 6 runs: from 10 s (6 atoms, 2,448 k-points) to 1.7 min (24 atoms, 168 k-points, cell with vacuum) on 16 vCPUs, summing to 4.2 min.", "Together these used 2.8 vCPU-hours.", "These runs were for 3 cuts of its faces together."]}}